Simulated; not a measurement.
{"molecule": "Pt(CO)2(PF3)", "what": "How dicarbonyl(trifluorophosphine)platinum ionises, takes up an electron and breaks into ions, in the gas", "formula": "C2F3O2PPt", "ligands": {"CO": "carbonyl", "PF3": "trifluorophosphine"}, "about": "Each species is calculated as one molecule in vacuum, in its lowest form found. Molecules are chosen to fill series, and some have never been made.", "series": ["The ions of M(CO)2(PF3), in the gas", "The ions of Pt(CO)2L (L neutral), in the gas", "The ions of Pt(CO)₃₋ₙ(PF3)ₙ, in the gas", "Ions by the loss of CO from M(CO)2(PF3), in the gas", "Ions by the loss of CO from Pt(CO)2L (L neutral), in the gas", "Ions by the loss of PF3 from M(CO)2(PF3), in the gas", "Ions by the loss of L from Pt(CO)2L (L neutral), in the gas"], "method": {"program": "PySCF 2.15.1, with density fitting. Our own code converges most of its orbitals, by direct minimisation, moves the atoms, and does some of its sums in a faster order.", "structures": "Relaxed in ωB97X-D3(BJ) and def2-TZVP (def2-SVP on C and H past 12 atoms), with core potentials beyond Kr, and with diffuse s and p functions for an anion. Differences of its forces gave the harmonic vibrations. Hirshfeld's charges and spins rest on spherical, spin-restricted Hartree–Fock atoms in their ground configurations, with fractional fillings.", "search": "A neutral's shapes, conformers and spins were searched with the learned potential OrbMol-v2, and then with DFT. Each ion was relaxed in its likely spins, first in def2-SVP, from the neutral's structure, from forms that the potential proposed and, with up to 8 atoms, from stretched and bent ones. It's the lowest form that any start reached, even if its bonds changed. Other isomers weren't searched for, and may lie lower.", "energies": "Differences of single points on those structures, with all electrons and scalar relativity (X2C), in x2c-TZVPPall with diffuse s, p and d functions (on H, x2c-TZVPall with a diffuse s). Each electronic state is the lowest found in ωB97X-D3(BJ), and the other methods start from it. Open shells are unrestricted, and so is a singlet where that was found to lower it. The main method is ωB97M-V, whose VV10 term is added after convergence, and B2GP-PLYP is a double hybrid. Each species has the spin that is lowest in ωB97M-V, unless all three other functionals put another lower. PBE0, and r²SCAN more so, tend to spread a hole or an extra electron too widely, which makes such ions too stable. An anion counts only if it holds its electron, in ωB97M-V and at its own structure, since the energy of one that doesn't depends on the basis.", "shared_terms": "Every method's value includes the same spin–orbit shift, from two-component X2C with Boettger's screening, in a split-valence basis, with 30% exact and 70% non-collinear Slater exchange, whose spin part is scaled where a transition metal's spin would otherwise change. In tests that scaling itself lowered a state by up to 0.14 eV (2% of an ionisation energy), and which states had it isn't recorded. The shift can also miss much of a degenerate level's lowering, which matters most in small radicals of heavy metals. Adiabatic values and thresholds are for 0 K, with the same unscaled zero-point energies. Vertical ones have none. An affinity is positive where the anion lies below the neutral.", "neutrals_whose_search_was_refined_in_PBE0-D3(BJ)_in_dft": ["Pt(CO)2(PF3)", "CO", "Pt(CO)2", "PF3"]}, "checks_against_measurements": ["On 24 measured vertical ionisation energies of transition metals' compounds (d⁰ and d¹⁰ halides and oxides, metallocenes and two carbonyls), ωB97M-V is off by a mean of 0.22 eV (2.3%), which passes the limit of 5% that was set beforehand, as do its trends. It had no case like this one, so this counts as unchecked.", "On 23 measured adiabatic ionisation energies of transition metals' compounds (small oxides, carbonyls, Cp compounds and three monofluorides), ωB97M-V is off by a mean of 0.22 eV (2.9%), which passes the limit of 5% that was set beforehand, as do its trends. It had no case like this one, so this counts as unchecked.", "On 36 measured adiabatic electron affinities of transition metals' compounds (mostly oxides and carbonyls, with only two halides), ωB97M-V is off by a mean of 0.20 eV (9.8%), which passes the limit of 12% that was set beforehand, as do its trends. It had no case like this one, so this counts as unchecked.", "On 14 measured vertical detachment energies (two thirds of them of metal halides' closed-shell anions), ωB97M-V is off by a mean of 0.13 eV (2.7%), but that is too few to judge. It gave no value for 1 more. Its mean signed error is -2.0%, and its largest is 0.22 eV. Its differences between related molecules are 17% off, and 5 of the 5 that are clearly not zero have the right sign. The other methods' mean errors are PBE0-D3(BJ) 11.1% on 14, r²SCAN-D4 15.0% on 14, B2GP-PLYP-D3(BJ) 5.4% on 14, CCSD(T) 1.2% on 14.", "On 16 measured thresholds of dissociative ionisation (of halomethanes, three hydrides and three carbonyls), ωB97M-V is off by a mean of 0.25 eV (2.1%), which passes the limit of 3% that was set beforehand, as do its trends. It had no case like this one, so this counts as unchecked.", "Vertical affinities and the other thresholds have no check of their own."], "check_of_the_search": "120 of these molecules, of up to 25 atoms, were drawn at random and calculated again from other starts, with twice the search. Of 63 main-group ones, 59 kept their ionisation energies and adiabatic affinity within 0.05 eV (about 0.5% of an ionisation energy), and in 1 a value changed by over 0.2 eV or only one search found the ion. Of 57 with a transition metal, 54 kept their ionisation energies and adiabatic affinity within 0.05 eV (about 0.5% of an ionisation energy), and in none a value changed by over 0.2 eV or only one search found the ion.", "check_in_a_second_code": "Psi4 1.11 repeated ωB97M-V's single points for 56 small molecules drawn at random, from its own first guess and with no search for the electronic state. Of 99 adiabatic ionisation energies and affinities, 88 agree within 0.02 eV (about 0.2% of an ionisation energy, or 1% of an affinity), and 9 differ by over 0.1 eV. In 8 of those Psi4's total energies are the higher, as they would be if it stopped in a higher state. The median difference is 0.3 meV. ", "doubts": ["Some of these results are doubtful; see the notes after them."], "ionisation": {"vertical_ionisation_energy": {"eV": {"ωB97M-V": 9.27, "PBE0-D3(BJ)": 9.31, "r²SCAN-D4": 9.28, "B2GP-PLYP-D3(BJ)": 9.45}, "agreement": "They agree on its sign, and span 0.18 eV (2% of ωB97M-V's).", "of_which_eV": {"spin–orbit": -0.05}}, "adiabatic_ionisation_energy": {"eV": {"ωB97M-V": 8.32, "PBE0-D3(BJ)": 8.36, "r²SCAN-D4": 8.41, "B2GP-PLYP-D3(BJ)": 8.49}, "agreement": "They agree on its sign, and span 0.17 eV (2% of ωB97M-V's).", "of_which_eV": {"zero-point": 0.03, "spin–orbit": 0.01}}, "the_ion's_relaxation_from_the_neutral's_structure_in_ωB97M-V_eV": -1.04, "the_orbital_that_is_emptied_in_ωB97M-V": {"percent_on": {"Pt 5d": 44, "C 2p": 13, "P 3s": 11, "O 2p": 11, "P 3p": 6, "C 2s": 6, "F 2p": 5, "beyond the free atoms' filled and partly filled shells": 5}, "rms_radius_Å": 1.9, "without_that_electron_it_is_a": "doublet"}}, "attachment": {"vertical_electron_affinity": {"eV": {"ωB97M-V": 1.07, "PBE0-D3(BJ)": 1.27, "r²SCAN-D4": 1.37, "B2GP-PLYP-D3(BJ)": 1.18}, "agreement": "They agree on its sign, and span 0.30 eV (28% of ωB97M-V's).", "of_which_eV": {"spin–orbit": 0.01}}, "adiabatic_electron_affinity": {"eV": {"ωB97M-V": 1.33, "PBE0-D3(BJ)": 1.57, "r²SCAN-D4": 1.73, "B2GP-PLYP-D3(BJ)": 1.48}, "agreement": "They agree on its sign, and span 0.40 eV (30% of ωB97M-V's).", "of_which_eV": {"zero-point": 0.02, "spin–orbit": 0.02}}, "anion's_vertical_detachment_energy": {"eV": {"ωB97M-V": 1.54, "PBE0-D3(BJ)": 1.73, "r²SCAN-D4": 1.82, "B2GP-PLYP-D3(BJ)": 1.64}, "agreement": "They agree on its sign, and span 0.28 eV (18% of ωB97M-V's).", "of_which_eV": {"spin–orbit": 0.01}}, "the_ion's_relaxation_from_the_neutral's_structure_in_ωB97M-V_eV": -0.23, "the_extra_electron's_orbital_in_the_relaxed_anion_in_ωB97M-V": {"percent_on": {"C 2p": 46, "O 2p": 17, "P 3p": 17, "beyond the free atoms' filled and partly filled shells": 16}, "rms_radius_Å": 2.4, "without_that_electron_it_is_a": "singlet"}}, "breaking": {"a_threshold_is": "The least energy that an electron has to bring, for two parts at rest in their lowest forms. An ion can appear later than that, since no barrier or rate of breaking is calculated, and attachment happens only at the molecule's resonances, which aren't calculated either. A negative threshold means that the step gives out energy. To break a bond into neutrals or an ion pair, an electron usually has to excite the molecule first, which can take several eV more than the energy given. Only the breaks that are listed were calculated, and another, such as one within a ligand or the loss of H2 or HX, may need less.", "breaks": [{"parts": [{"species": "Pt(CO)(PF3)", "name": "carbonyl(trifluorophosphine)platinum", "spins": {"Pt(CO)(PF3)": "singlet", "Pt(CO)(PF3)⁺": "doublet", "Pt(CO)(PF3)⁻": "doublet"}, "in_ωB97M-V_eV": {"adiabatic ionisation energy": 8.44, "adiabatic electron affinity": 0.91}}, {"species": "CO", "name": "carbon monoxide", "spins": {"CO": "singlet", "CO⁺": "doublet"}, "in_ωB97M-V_eV": {"adiabatic ionisation energy": 14.21}, "notes": ["No form of CO⁻ was found that holds its electron and lies less than 1 eV above CO, in ωB97X-D3(BJ) and without zero-point energy."]}], "thresholds": [{"bond dissociation energy at 0 K": "Pt(CO)2(PF3) → Pt(CO)(PF3) + CO", "eV": {"ωB97M-V": 1.1, "PBE0-D3(BJ)": 1.29, "r²SCAN-D4": 1.39, "B2GP-PLYP-D3(BJ)": 1.17}, "agreement": "They agree on its sign, and span 0.29 eV (26% of ωB97M-V's).", "of_which_eV": {"zero-point": -0.07, "spin–orbit": 0.08}}, {"dissociative ionisation": "e⁻ + Pt(CO)2(PF3) → Pt(CO)(PF3)⁺ + CO + 2 e⁻", "eV": {"ωB97M-V": 9.54, "PBE0-D3(BJ)": 9.95, "r²SCAN-D4": 10.3, "B2GP-PLYP-D3(BJ)": 10.02}, "agreement": "They agree on its sign, and span 0.76 eV (8% of ωB97M-V's).", "of_which_eV": {"zero-point": -0.05, "spin–orbit": -0.17}, "dissociation_energy_of_Pt(CO)2(PF3)⁺_into_these_in_ωB97M-V_eV": 1.22}, {"dissociative ionisation": "e⁻ + Pt(CO)2(PF3) → Pt(CO)(PF3) + CO⁺ + 2 e⁻", "eV": {"ωB97M-V": 15.32, "PBE0-D3(BJ)": 15.27, "r²SCAN-D4": 15.23, "B2GP-PLYP-D3(BJ)": 15.19}, "agreement": "They agree on its sign, and span 0.13 eV (1% of ωB97M-V's).", "of_which_eV": {"zero-point": -0.06, "spin–orbit": 0.08}, "dissociation_energy_of_Pt(CO)2(PF3)⁺_into_these_in_ωB97M-V_eV": 7.0}, {"dissociative attachment": "e⁻ + Pt(CO)2(PF3) → Pt(CO)(PF3)⁻ + CO", "eV": {"ωB97M-V": 0.19, "PBE0-D3(BJ)": 0.22, "r²SCAN-D4": 0.24, "B2GP-PLYP-D3(BJ)": 0.24}, "agreement": "They agree on its sign, and span 0.05 eV (26% of ωB97M-V's).", "of_which_eV": {"zero-point": -0.12, "spin–orbit": 0.03}, "dissociation_energy_of_Pt(CO)2(PF3)⁻_into_these_in_ωB97M-V_eV": 1.52}, {"ion pair": "e⁻ + Pt(CO)2(PF3) → Pt(CO)(PF3)⁻ + CO⁺ + e⁻", "eV": {"ωB97M-V": 14.4, "PBE0-D3(BJ)": 14.2, "r²SCAN-D4": 14.07, "B2GP-PLYP-D3(BJ)": 14.26}, "agreement": "They agree on its sign, and span 0.33 eV (2% of ωB97M-V's).", "of_which_eV": {"zero-point": -0.11, "spin–orbit": 0.03}}]}, {"parts": [{"species": "Pt(CO)2", "name": "dicarbonylplatinum", "spins": {"Pt(CO)2": "singlet", "Pt(CO)2⁺": "doublet", "Pt(CO)2⁻": "doublet"}, "in_ωB97M-V_eV": {"adiabatic ionisation energy": 8.71, "adiabatic electron affinity": 0.83}}, {"species": "PF3", "name": "phosphorus trifluoride", "spins": {"PF3": "singlet", "PF3⁺": "doublet", "PF3⁻": "doublet"}, "in_ωB97M-V_eV": {"adiabatic ionisation energy": 11.4, "adiabatic electron affinity": -0.36}}], "thresholds": [{"bond dissociation energy at 0 K": "Pt(CO)2(PF3) → Pt(CO)2 + PF3", "eV": {"ωB97M-V": 1.05, "PBE0-D3(BJ)": 1.13, "r²SCAN-D4": 1.21, "B2GP-PLYP-D3(BJ)": 1.09}, "agreement": "They agree on its sign, and span 0.16 eV (15% of ωB97M-V's).", "of_which_eV": {"zero-point": -0.05, "spin–orbit": 0.07}}, {"dissociative ionisation": "e⁻ + Pt(CO)2(PF3) → Pt(CO)2⁺ + PF3 + 2 e⁻", "eV": {"ωB97M-V": 9.76, "PBE0-D3(BJ)": 10.14, "r²SCAN-D4": 10.51, "B2GP-PLYP-D3(BJ)": 10.26}, "agreement": "They agree on its sign, and span 0.75 eV (8% of ωB97M-V's).", "of_which_eV": {"zero-point": -0.03, "spin–orbit": 0.0}, "dissociation_energy_of_Pt(CO)2(PF3)⁺_into_these_in_ωB97M-V_eV": 1.44}, {"dissociative ionisation": "e⁻ + Pt(CO)2(PF3) → Pt(CO)2 + PF3⁺ + 2 e⁻", "eV": {"ωB97M-V": 12.45, "PBE0-D3(BJ)": 12.31, "r²SCAN-D4": 12.23, "B2GP-PLYP-D3(BJ)": 12.34}, "agreement": "They agree on its sign, and span 0.22 eV (2% of ωB97M-V's).", "of_which_eV": {"zero-point": -0.02, "spin–orbit": 0.07}, "dissociation_energy_of_Pt(CO)2(PF3)⁺_into_these_in_ωB97M-V_eV": 4.14}, {"dissociative attachment": "e⁻ + Pt(CO)2(PF3) → Pt(CO)2⁻ + PF3", "eV": {"ωB97M-V": 0.23, "PBE0-D3(BJ)": 0.07, "r²SCAN-D4": 0.02, "B2GP-PLYP-D3(BJ)": 0.21}, "agreement": "They leave its sign open, as one is within 0.05 eV of zero, and span 0.21 eV (91% of ωB97M-V's).", "of_which_eV": {"zero-point": -0.06, "spin–orbit": 0.0}, "dissociation_energy_of_Pt(CO)2(PF3)⁻_into_these_in_ωB97M-V_eV": 1.56}, {"dissociative attachment": "e⁻ + Pt(CO)2(PF3) → Pt(CO)2 + PF3⁻", "eV": {"ωB97M-V": 1.42, "PBE0-D3(BJ)": 1.33, "r²SCAN-D4": 1.37, "B2GP-PLYP-D3(BJ)": 1.43}, "agreement": "They agree on its sign, and span 0.10 eV (7% of ωB97M-V's).", "of_which_eV": {"zero-point": -0.13, "spin–orbit": 0.07}, "dissociation_energy_of_Pt(CO)2(PF3)⁻_into_these_in_ωB97M-V_eV": 2.74}, {"ion pair": "e⁻ + Pt(CO)2(PF3) → Pt(CO)2⁺ + PF3⁻ + e⁻", "eV": {"ωB97M-V": 10.12, "PBE0-D3(BJ)": 10.34, "r²SCAN-D4": 10.67, "B2GP-PLYP-D3(BJ)": 10.6}, "agreement": "They agree on its sign, and span 0.55 eV (5% of ωB97M-V's).", "of_which_eV": {"zero-point": -0.11, "spin–orbit": 0.0}}]}], "notes": ["In ωB97M-V the lowest dissociative ionisation here is e⁻ + Pt(CO)2(PF3) → Pt(CO)(PF3)⁺ + CO + 2 e⁻, at 9.54 eV. It's the lowest in the other methods too.", "In ωB97M-V the lowest dissociative attachment here is e⁻ + Pt(CO)2(PF3) → Pt(CO)(PF3)⁻ + CO, at 0.19 eV. Another is lower in PBE0-D3(BJ), r²SCAN-D4 and B2GP-PLYP-D3(BJ)."]}, "structures": [{"species": "Pt(CO)2(PF3)", "spin": "singlet", "in_ωB97X-D3(BJ)": {"parts": [{"part": "Pt", "count": 1, "Hirshfeld_charge_e": 0.08}, {"part": "CO", "count": 2, "distances_Å": {"Pt–C": 1.95}, "Hirshfeld_charge_e": -0.04}, {"part": "PF3", "count": 1, "distances_Å": {"Pt–P": 2.209}, "Hirshfeld_charge_e": 0.0}], "angles_degrees": {"C–Pt–C": [125], "C–Pt–P": [117, 118]}, "zero_point_energy_eV": 0.71, "atoms_Å": "Pt 0.000 0.000 0.000; C -1.029 -0.013 -1.657; O -1.607 -0.047 -2.632; C -0.282 1.250 1.471; O -0.417 1.963 2.342; F 2.126 -1.933 1.626; P 1.600 -1.509 0.214; F 2.974 -1.180 -0.450; F 1.399 -2.952 -0.352"}}, {"species": "Pt(CO)2(PF3)⁺", "spin": "doublet", "⟨S²⟩_in_ωB97M-V": 0.75, "starts_relaxed": {"by the learned potential": 18, "by DFT": 3}, "in_ωB97X-D3(BJ)": {"parts": [{"part": "Pt", "count": 1, "Hirshfeld_charge_e": 0.31, "Hirshfeld_spin": 0.61}, {"part": "CO", "count": 2, "distances_Å": {"Pt–C": 1.985}, "Hirshfeld_charge_e": 0.18, "Hirshfeld_spin": 0.11}, {"part": "PF3", "count": 1, "distances_Å": {"Pt–P": 2.255}, "Hirshfeld_charge_e": 0.33, "Hirshfeld_spin": 0.17}], "angles_degrees": {"C–Pt–C": [164], "C–Pt–P": [98]}, "zero_point_energy_eV": 0.738, "atoms_Å": "Pt 0.000 0.000 0.000; C -0.603 -0.549 -1.810; O -0.897 -0.908 -2.829; C 0.181 0.911 1.754; O 0.332 1.382 2.758; F 2.037 -1.858 1.696; P 1.645 -1.522 0.253; F 2.993 -1.160 -0.378; F 1.367 -2.907 -0.342"}}, {"species": "Pt(CO)2(PF3)⁻", "spin": "doublet", "⟨S²⟩_in_ωB97M-V": 0.76, "starts_relaxed": {"by the learned potential": 18, "by DFT": 2}, "in_ωB97X-D3(BJ)": {"parts": [{"part": "Pt", "count": 1, "Hirshfeld_charge_e": -0.09, "Hirshfeld_spin": 0.22}, {"part": "CO", "count": 2, "distances_Å": {"Pt–C": 1.91}, "Hirshfeld_charge_e": -0.3, "Hirshfeld_spin": 0.29}, {"part": "PF3", "count": 1, "distances_Å": {"Pt–P": 2.158}, "Hirshfeld_charge_e": -0.31, "Hirshfeld_spin": 0.21}], "angles_degrees": {"C–Pt–C": [126], "C–Pt–P": [117]}, "zero_point_energy_eV": 0.689, "atoms_Å": "Pt 0.000 0.000 0.000; C -0.881 0.106 -1.691; O -1.397 0.147 -2.728; C -0.385 1.070 1.535; O -0.595 1.701 2.484; F 2.507 -1.529 1.502; P 1.580 -1.456 0.205; F 2.795 -1.544 -0.830; F 1.294 -3.029 0.168"}}], "notes_on_the_results": {"doubts": ["ωB97M-V lies 0.41 eV outside the other functionals' range for e⁻ + Pt(CO)2(PF3) → Pt(CO)(PF3)⁺ + CO + 2 e⁻ (and over 0.3 eV for 1 more threshold), so the main value is unsure. In smaller compounds of transition metals where it did so, CCSD(T) usually lay towards the others."]}, "run_times": ["ωB97X-D3(BJ) relaxations of a neutral species, with its vibrations, and its single points in four functionals and with spin–orbit coupling, and its ions at that structure, its Hartree–Fock orbitals and its dipole in small fields, in PySCF, 2 runs (7 to 9 atoms): 1,351 to 1,406 s each on 8 vCPUs (AMD EPYC).", "search over the ions' shapes, conformers and spins, with the learned potential OrbMol-v2, 4 runs (4 to 9 atoms): 19 to 29 s each on 4 vCPUs (AMD EPYC).", "ωB97X-D3(BJ) relaxations of a cation, with its vibrations, and its single points in four functionals and with spin–orbit coupling, in PySCF, 2 runs (7 to 9 atoms): 1,061 to 2,370 s each on 8 vCPUs (AMD EPYC).", "ωB97X-D3(BJ) relaxations of an anion, with its vibrations, and its single points in four functionals and with spin–orbit coupling, in PySCF, 2 runs (7 to 9 atoms): 1,282 to 1,657 s each on 8 vCPUs (AMD EPYC).", "search over shapes, conformers and spins, with the learned potential OrbMol-v2 (7 atoms): 16 s on 4 vCPUs (AMD EPYC).", "ωB97X-D3(BJ) relaxations of a neutral species, with its vibrations, and its single points in four functionals and with spin–orbit coupling, and its ions at that structure, its Hartree–Fock orbitals and its dipole in small fields, in PySCF, 3 runs (2 to 5 atoms): 21 to 701 s each on 4 vCPUs (AMD EPYC).", "ωB97X-D3(BJ) relaxations of a cation, with its vibrations, and its single points in four functionals and with spin–orbit coupling, in PySCF, 3 runs (2 to 5 atoms): 26 to 371 s each on 4 vCPUs (AMD EPYC, Intel Xeon).", "ωB97X-D3(BJ) relaxations of an anion, in PySCF (2 atoms): 14 s on 4 vCPUs (AMD EPYC).", "ωB97X-D3(BJ) relaxations of an anion, with its vibrations, and its single points in four functionals and with spin–orbit coupling, in PySCF, 2 runs (4 to 5 atoms): 226 to 632 s each on 4 vCPUs (AMD EPYC, Intel Xeon)."]}